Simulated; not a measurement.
{"formula": "MnTi5S10", "space_group": "P-3m1", "property": "orbital make-up of the electronic states", "method": {"name": "r²SCAN+rVV10, with Löwdin's projections of the states", "program": "our DFT code", "known_error": "In our tests on 61 crystals, our DFT code and VASP agreed within 0.05 eV on a centre and 1 point on a share nine times in ten, but another choice of orbitals often changes a share by 10 to 60% of itself, and typically moves a centre by 0.1 eV, or by 0.3 for an early metal's d and 0.7 for a metal's p."}, "notes": ["Our DFT code projects the states on free atoms' orbitals, made orthogonal by Löwdin's method, and our own script averages over energy, so counts and shares are approximate.", "A shell's centre is the mean energy of the middle 80% of its filled states, over all its element's atoms, and its marks are the means around their 10% and 90% points. Its count includes its share of the bonds, so a formally empty shell has one too.", "Energies are from the Fermi level, and states are counted down to −12 eV, or −17 for Ti 3d and S 3p. A shell may have gaps between its marks, so its centre is a mean and needn't be a level. Weight in a distant band can pull a mark far out, and the centre too.", "Densities of states are of both spins, and are converged to about 5%, except beside narrow peaks and in dips. Those at the Fermi level are averaged over about 0.1 eV, so beside a steep edge they take in its tail.", "The rest of the states lies in shells that aren't named, such as most elements' outer s, or in no orbital, as between the atoms. Most metals' empty p shells aren't projected on, so their neighbours' counts and shares take in part of that weight.", "The remaining notes are on the crystal's structure and ground state.", "Without a U, r²SCAN+rVV10 can turn an insulating sulfide or selenide with moments into a metal, as r²SCAN did GaV₄S₈ in our tests, though most such metals had no gap in HSE06 either.", "r²SCAN+rVV10 can give a metal moments that are too large, or that the real one lacks, and can choose the wrong order."], "caution": "The crystal's structure or ground state is in some doubt; see the notes after the results.", "structure": {"cell": {"a": 3.44, "c": 28.86}, "sites": [["Mn", "1a", 0, 0, 0], ["Ti", "1b", 0, 0, 0.5], ["Ti", "2c", 0, 0, 0.1065], ["Ti", "2c", 0, 0, 0.3022], ["S", "2d", "1/3", "2/3", 0.0526], ["S", "2d", "1/3", "2/3", 0.2537], ["S", "2d", "1/3", "2/3", 0.4517], ["S", "2d", "1/3", "2/3", 0.6496], ["S", "2d", "1/3", "2/3", 0.8473]], "relaxed_in": "r²SCAN+rVV10", "starting_structure": "a calculated one from the Materials Project"}, "values": {"filled_shells": {"Mn 3d": {"electrons_per_atom": 5.5, "centre_eV": -3.58, "lower_mark_eV": -5.9, "upper_mark_eV": -1.4}, "Ti 3d": {"electrons_per_atom": 2.7, "centre_eV": -3.47, "lower_mark_eV": null, "upper_mark_eV": -1.0}, "S 3p": {"electrons_per_atom": 4.6, "centre_eV": -3.65, "lower_mark_eV": -5.9, "upper_mark_eV": -1.7}}, "states_at_the_fermi_level_per_eV_per_atom": 0.22, "mean_states_per_eV_per_atom_in_ranges_from_the_fermi_level": {"−1.5 to 0 eV": 0.25, "−0.3 to 0 eV": 0.18, "0 to 0.3 eV": 0.53, "0 to 1.5 eV": 0.86}, "shares_at_the_fermi_level_percent": {"Ti 3d": 75, "S 3p": 12, "Mn 3d": 8, "the rest": 5}, "states_at_the_fermi_level_per_eV_per_atom_of_its_element": {"Mn 3d": 0.28, "Ti 3d": 0.54, "S 3p": 0.044}}, "ground_state": {"method": "r²SCAN+rVV10", "program": "our DFT code", "energy_above_hull_meV_per_atom": 59, "magnetic_order": "ferrimagnetic", "kind_of_order_is_decided_in_this_method": false}, "notes_on_the_results": {"notes": ["Part of Ti 3d lies far down, among the s bands, which pull its lower mark down to −8.4 eV, so that isn't given as a value.", "Within 1.5 eV of the Fermi level the density of states, per eV and atom and averaged over about 0.1 eV, is highest (1.59) at +1.45 eV. Within 1.5 eV of the Fermi level it is lowest (0.17) at −0.80 eV.", "The remaining notes are on the crystal's structure and ground state.", "The magnetic order is undecided, since the lowest states are too close to rank with confidence."]}, "run_times": {"this_property": ["Our DFT code, r²SCAN+rVV10 single point with density of states (16 atoms, 432 k-points, 1,452-point k-mesh for the density of states, spin-polarised): 67 s on 16 vCPUs (AMD EPYC)."]}}